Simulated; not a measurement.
{"formula": "NaGdSe2", "space_group": "R-3m", "property": "band gap", "method": {"name": "HSE06, without phonons or spin–orbit coupling", "program": "dft", "known_error": "In our tests on 150 semiconductors to which it gave 1 to 4 eV, HSE06 missed the measured gap by 0.3 eV on average, and was up to about 1 eV too narrow in ionic ones."}, "notes": ["Whether the gap is direct is judged in the zone of the magnetic cell, which is twice as large as the crystal's primitive cell and folds its bands.", "HSE06 with spin–orbit coupling isn't set up here for magnets.", "The remaining notes are on the crystal's structure and ground state.", "r²SCAN+rVV10 can choose the wrong magnetic order, or give one to a crystal that really has none."], "structure": {"cell": {"a": 4.155, "c": 20.582}, "sites": [["Na", "3a", 0, 0, 0], ["Gd", "3b", 0, 0, 0.5], ["Se", "6c", 0, 0, 0.2451]], "relaxed_in": "r²SCAN+rVV10", "starting_structure": "a calculated one from the Materials Project"}, "values": {"band_gap_eV": 2.64, "gap_type": "direct", "least_direct_gap_eV": 2.64, "band_gap_with_spin_orbit_eV": null}, "ground_state": {"method": "r²SCAN+rVV10", "program": "dft", "energy_above_hull_meV_per_atom": 0, "band_gap_eV": 2.22, "magnetic_order": "antiferromagnetic"}, "run_times": {"this_property": ["HSE06 single point with band energies (8 atoms, 45 k-points, bands at 8 k-points, spin-polarised): 33 s on 16 vCPUs (AMD EPYC).", "PBEsol+U single point (8 atoms, 12 k-points, spin-polarised): 6 s on 4 vCPUs (AMD EPYC).", "HSE06 single point (8 atoms, 45 k-points, spin-polarised): 70 s on 16 vCPUs (AMD EPYC).", "Together these used 28 vCPU-minutes."]}}